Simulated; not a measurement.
{"formula": "Mg2Ir2Ge", "space_group": "Immm", "property": "surface energy and work function", "of": {"face": "(0 0 1)", "termination": "Mg, with Ir2Ge at 1.60 Å beneath it as cut"}, "method": {"name": "r²SCAN on a slab", "program": "dft", "known_error": "In our r²SCAN tests, work functions were 0.2 eV too low on average and up to 0.7 (37 faces of 16 crystals), and five elements' mean surface energies within 21% of measurement; compounds' are untested."}, "notes": ["The surface stress is rough: in our test on one face of a metal, it went from 0.8 to 1.9 N/m with the mesh and the thickness.", "The slab is bare and stoichiometric. A learned potential (PET-OMat) chose its cut and starting positions, from which r²SCAN relaxed it. A reconstruction may have been missed, and no other thickness was tried.", "The values leave out spin–orbit coupling."], "values": {"surface_energy_J_per_m2": 1.02, "work_function_eV": 2.97, "tensile_surface_stress_averaged_over_directions_N_per_m": 0.7, "outer_atoms_move_out_from_slab_middle_A": {"Mg": -0.25}}, "structure": {"cell": {"a": 3.852, "b": 5.524, "c": 8.007}, "sites": [["Mg", "4i", 0, 0, 0.3004], ["Ir", "4g", 0, 0.2669, 0], ["Ge", "2b", 0, 0.5, 0.5]], "relaxed_in": "r²SCAN", "starting_structure": "a calculated one from the Open Quantum Materials Database", "slab": {"atoms": 20, "thickness_A": 16.0, "surface_cell": {"a": 3.85, "b": 5.52, "gamma": 90.0}}}, "ground_state": {"method": "r²SCAN", "program": "dft", "energy_above_hull_meV_per_atom": 9, "magnetic_order": "none"}, "notes_on_the_results": {"notes": ["The cut breaks 18.8 Mg–Ge (3.08 Å) and 18.8 Mg–Ir (2.82 Å) bonds per nm², besides 18.8 Mg–Mg (3.46 Å) contacts, for the two new faces together."]}, "run_times": {"this_property": ["The learned potential PET-OMat, first guess at the structure, which DFT may not use (5 atoms): 10 s on 4 vCPUs (AMD EPYC).", "The learned potential PET-OMat, screening and relaxations of candidate slabs, 3 runs (at most 112 atoms): from 39 s (1 face) to 2.2 min (12 faces) on 16 vCPUs (AMD EPYC), summing to 3.7 min.", "r²SCAN relaxation in a fixed cell, 5 runs (cell with vacuum): from 23 s (20 atoms, 70 k-points, 5 steps) to 63 s (40 atoms, 28 k-points, 6 steps) on 16 vCPUs, summing to 3.6 min.", "r²SCAN single point, 7 runs: from 13 s (20 atoms, 150 k-points, cell with vacuum) to 2.3 min (30 atoms, 88 k-points, cell with vacuum) on 16 vCPUs, summing to 7.8 min.", "r²SCAN single point, 2 runs (5 atoms): 49 s (2,299 k-points) and 86 s (2,550 k-points) on 4 vCPUs (Intel Xeon).", "Together these used 4.2 vCPU-hours.", "These runs were for 5 cuts of its faces together."]}}